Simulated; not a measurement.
{"formula": "ScPS4", "space_group": "P-1", "property": "core-level binding energy in X-ray photoemission", "of": {"line": "Sc 2p3/2"}, "method": {"name": "HSE06 without the valence electrons' spin–orbit coupling, with a core electron taken out of one atom in a supercell of 48 atoms, and the valence electrons relaxed (ΔSCF)", "program": "dft", "known_error": "In our tests without moments, this calculation in HSE06 missed 25 measured lines of B to Ti by 0.45 eV on average, mostly on the low side."}, "notes": ["The hole leaves the supercell charged. The DFT code adds 0.38 eV for its periodic images, with the electrons' permittivity of 4.4 to 6.5 that it gives in r²SCAN.", "Counted from the valence band's top, an energy tells as much of that top as of the atom's charge, and a spectrum that is counted from the Fermi level would lie higher.", "The energies are the calculation's own, with no measured line to set their scale. In the supercell, the DFT code's search for a lower state of the electrons was off. Satellites, vibrations and surfaces are left out.", "The remaining notes are on the crystal's structure and ground state.", "The gap in r²SCAN+rVV10 is typically 20 to 30% too narrow, by our tests."], "structure": {"cell": {"a": 6.199, "b": 6.452, "c": 6.679, "alpha": 85.72, "beta": 88.61, "gamma": 81.59}, "sites": [["Sc", "2i", 0.2056, 0.1967, 0.0648], ["P", "2i", 0.3095, 0.7653, 0.8086], ["S", "2i", 0.0835, 0.0285, 0.7451], ["S", "2i", 0.1161, 0.5366, 0.7827], ["S", "2i", 0.4031, 0.7817, 0.0998], ["S", "2i", 0.423, 0.2612, 0.3677]], "relaxed_in": "r²SCAN+rVV10", "starting_structure": "a calculated one from the Materials Project"}, "values": {"binding_energy_from_the_valence_band_top_eV": 399.04, "counted_from": "the valence band's top"}, "ground_state": {"method": "r²SCAN+rVV10", "program": "dft", "energy_above_hull_meV_per_atom": 0, "magnetic_order": "none"}, "notes_on_the_results": {"notes": ["The same calculation in plain r²SCAN gives 401.68 eV. Part of that difference is the core's own, and alike in all of the element's crystals.", "The energies include +0.05 eV, by which a finer search of the k-points moves their zero in the ground state's own functional."]}, "run_times": {"this_property": ["HSE06 single point (12 atoms, 32 k-points): 61 s on 16 vCPUs (AMD EPYC).", "r²SCAN DFPT permittivity and Born charges with their ground state (12 atoms, 90 k-points, 144-point k-mesh for the field's response in a reduced basis): 2.6 min on 16 vCPUs (Intel Xeon).", "pydefect, image-charge correction: 2 s on 4 vCPUs (AMD EPYC).", "HSE06 ΔSCF core-level binding energy from a ground state and a spin-polarised core-hole run (48 atoms, 8 k-points): 20 min on 32 vCPUs (AMD EPYC).", "r²SCAN+rVV10 single point (12 atoms, 32 k-points): 12 s on 4 vCPUs (Intel Xeon).", "r²SCAN single point (12 atoms, 32 k-points): 6 s on 4 vCPUs (Intel Xeon).", "r²SCAN ΔSCF core-level binding energy from a ground state and a spin-polarised core-hole run (48 atoms, 8 k-points): 2.5 min on 16 vCPUs (Intel Xeon).", "Together these used 12 vCPU-hours."]}}